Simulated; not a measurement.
{"formula": "In3SCl7", "space_group": "P3m1", "property": "spin–orbit splittings at the band edges", "method": {"name": "r²SCAN with spin–orbit coupling", "program": "dft", "known_error": "In our tests on 11 semiconductors with no atom heavier than tellurium, r²SCAN's split-off energies were typically 5% under the measured ones (in Carrier and Wei, arXiv:cond-mat/0403409), while its gaps are usually too narrow, and its spin splittings have had only one test against measurement (Sakano et al., arXiv:1205.3005)."}, "notes": ["The bands, and so the gap, were made self-consistent with spin–orbit coupling, with no atom moved.", "Coordinates of k are in the reciprocal axes of the conventional cell.", "The remaining notes are on the crystal's structure and ground state.", "The gap of a halide in r²SCAN+rVV10 is typically 25 to 35% too narrow, by our tests."], "structure": {"cell": {"a": 7.41, "c": 5.912}, "sites": [["In", "3d", 0.159, 0.841, 0], ["S", "1a", 0, 0, 0.2445], ["Cl", "1b", "1/3", "2/3", 0.7498], ["Cl", "3d", 0.4949, 0.5051, 0.2246], ["Cl", "3d", 0.8366, 0.1634, 0.7444]], "relaxed_in": "r²SCAN+rVV10", "starting_structure": "a calculated one, made by putting other elements into a structure from the Materials Project or the Crystallography Open Database and relaxing it with the learned potential PET-OMat"}, "values": {"r²SCAN_gap_without_the_coupling_eV": 3.31, "r²SCAN_gap_with_the_coupling_eV": 3.31, "valence_top_at": "near k = (0.33, 0.25, 0)", "conduction_bottom_at": "Γ", "valence_spin_splitting_meV": 3, "conduction_spin_splitting_meV": 0, "conduction_spin_splitting_coefficient_α_eV_Å": "under 0.05"}, "ground_state": {"method": "r²SCAN+rVV10", "program": "dft", "energy_above_hull_meV_per_atom": 17, "magnetic_order": "none"}, "notes_on_the_results": {"notes": ["Without the coupling, neither edge is a threefold level that lies clear of the other bands, so no split-off energy is given.", "Spins at the valence edge: the band's two branches lie 3.3 meV apart. The edge is a valley away from the k-points at which time reversal makes them meet, so it has no linear coefficient.", "Spins at the conduction edge: the band's two branches lie within 1 meV of each other. Near Γ they have no splitting that is linear in k, or one with a coefficient under 0.05 eV Å. The fit gives about 0.016, which is too small to be resolved here."]}, "run_times": {"this_property": ["r²SCAN single point, 2 runs (11 atoms): 15 s (36 k-points) and 24 s (175 k-points) on 4 vCPUs (Intel Xeon).", "r²SCAN single point with band energies, 2 runs (11 atoms, 36 k-points): 20 s (bands at 11 k-points) and 36 s (bands at 55 k-points) on 4 vCPUs (Intel Xeon).", "r²SCAN+SOC single point with band energies (11 atoms, 36 k-points, with a search for the band edges over many further k-points): 33 s on 16 vCPUs (Intel Xeon).", "Together these used 15 vCPU-minutes."]}}